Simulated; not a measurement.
{"formula": "CuFe(PO4)2", "space_group": "P2_1/m", "property": "band gap", "method": {"name": "HSE06, without phonons or spin–orbit coupling", "program": "dft", "known_error": "In our tests on 44 magnetic insulators of 3d metals, HSE06 missed the measured gap, mostly an edge of absorption, by 0.7 eV on average, and was usually too wide."}, "notes": ["Whether the gap is direct is judged in the zone of the magnetic cell, which is twice as large as the crystal's primitive cell and folds its bands.", "HSE06 can hold up moments and open a false gap in a compound that is really a metal, as many with one d electron or a mixed valence are.", "The remaining notes are on the crystal's structure and ground state.", "r²SCAN binds monovalent Cu in oxides too weakly against divalent Cu and the metal, by about 0.1 eV for each Cu atom in our test against measurement. So it makes Cu₂O unstable against CuO and Cu, though the real one is stable.", "r²SCAN+U can choose the wrong magnetic order, or give one to a crystal that really has none."], "structure": {"cell": {"a": 4.924, "b": 5.884, "c": 10.008, "beta": 95.68}, "sites": [["Cu", "2e", 0.1483, 0.25, 0.1927], ["Fe", "2e", 0.4436, 0.25, 0.7064], ["P", "2e", 0.6164, 0.25, 0.3997], ["P", "2e", 0.9499, 0.25, 0.893], ["O", "2e", 0.2462, 0.25, 0.8715], ["O", "2e", 0.3001, 0.25, 0.3636], ["O", "2e", 0.6516, 0.25, 0.5523], ["O", "2e", 0.9059, 0.25, 0.0426], ["O", "4f", 0.2264, 0.5557, 0.1797], ["O", "4f", 0.2609, 0.5377, 0.6601]], "relaxed_in": "r²SCAN+U (U = 2.5 eV on Fe)", "starting_structure": "a calculated one from the Materials Project"}, "values": {"band_gap_eV": 1.25, "gap_type": "direct", "least_direct_gap_eV": 1.25, "sizes_of_the_largest_moments_within_atomic_spheres_μB": {"Fe": 4.03}}, "ground_state": {"method": "r²SCAN+U", "program": "dft", "energy_above_hull_meV_per_atom": 56, "band_gap_eV": 0.28, "magnetic_order": "antiferromagnetic"}, "run_times": {"this_property": ["HSE06 single point with band energies, 2 runs (48 atoms, 16 k-points, spin-polarised): 2.2 min (bands at 7 k-points) and 2.4 min (bands at 8 k-points) on 32 vCPUs (AMD EPYC)."]}}